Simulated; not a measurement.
{"formula": "Tl5NpSe4", "space_group": "C2/m", "property": "magnetic ground state among collinear orders", "method": {"name": "r²SCAN+rVV10", "program": "dft", "known_error": "On compounds of Ce, Yb and the actinides in our tests, it told rightly whether a magnet has a net moment or is an antiferromagnet in 29 of 41, and gave moments to 30 of 43 that have no magnetic order."}, "notes": ["The moments are spins alone, and a site's is that within a sphere whose radius is about 0.4 of its atom's shortest bond.", "A label such as Se2 counts that element's sites, in the structure's order.", "The values with spin–orbit coupling rest on a further run, with no atom moved and the spins started along c. All the others leave it out. A small change in an actinide's spin doesn't show that the coupling matters little.", "The polarisation is averaged over about 0.1 eV.", "A partly filled 5f shell has several states in r²SCAN, and a calculation can end in one that is up to 0.1 eV per atom above the lowest, with another gap and another ranking of the magnetic orders.", "The moments on neptunium are the spins alone, without the orbital moment, which opposes the spin and is usually as large or larger. The real moments on neptunium, and their order, may be quite different, or they may vanish.", "r²SCAN+rVV10 can give a metal moments that are too large, or that the real one lacks, and can choose the wrong order."], "caution": "Some of these results are doubtful; see the notes after them.", "values": {"magnetic_order": "ferromagnetic", "kind_of_order_is_decided_in_this_method": false, "net_moment_μB_per_formula_unit": 3.95, "magnetisation_T": 0.15, "site_moments_μB": {"Np": 3.7, "Se2": -0.03}, "spin_polarisation_at_fermi_level_percent": 48, "with_spin_orbit": {"sizes_of_spin_moments_μB": {"Np": 3.43}, "net_spin_moment_μB_per_formula_unit": 3.6}, "without_it_on_the_same_k_points": {"sizes_of_spin_moments_μB": {"Np": 3.69}, "net_spin_moment_μB_per_formula_unit": 3.92}, "list_of_orders": [{"order": "spins opposed in all of the Np–Np pairs at 4.32 Å, none at 8.52 Å and half at 9.58 Å", "energy_meV_per_magnetic_atom": -40}, {"order": "spins opposed in none of the Np–Np pairs at 4.32 Å, all at 8.52 Å and all at 9.58 Å", "energy_meV_per_magnetic_atom": -0.6}, {"order": "parallel spins", "energy_meV_per_magnetic_atom": 0}, {"order": "spins opposed in none of the Np–Np pairs at 4.32 Å, none at 8.52 Å and all at 9.58 Å", "energy_meV_per_magnetic_atom": 1.5}]}, "structure": {"cell": {"a": 18.67, "b": 4.318, "c": 8.517, "beta": 116.04}, "sites": [["Tl", "2a", 0, 0, 0], ["Tl", "4i", 0.291, 0, 0.1839], ["Tl", "4i", 0.3511, 0, 0.72], ["Np", "2c", 0, 0, 0.5], ["Se", "4i", 0.1636, 0, 0.5377], ["Se", "4i", 0.4573, 0, 0.2389]], "relaxed_in": "r²SCAN+rVV10", "starting_structure": "a calculated one from the Alexandria database"}, "ground_state": {"method": "r²SCAN+rVV10", "program": "dft", "energy_above_hull_meV_per_atom": 18}, "notes_on_the_results": {"notes": ["By their coarse meshes of k-points, the list's energies can be several meV off.", "The magnetic order is undecided, since the lowest states are too close to rank with confidence. One of them has opposed spins and no net moment, and the values are for another.", "This is the lowest state found from six collinear starts. The list's distances and energies, per Np, are from rougher runs with fewer k-points, on the structure relaxed from parallel spins. With the two compared states relaxed and with the full k-points, the best other state lies 0.9 meV per Np higher. The list leaves out further states, from +2.0 up.", "The rougher runs and the final ones disagree by far more than their k-points explain, so they probably reached different fillings of the orbitals. So the differences from parallel spins in the list aren't couplings of the spins, and the order is in doubt.", "It isn't a half-metal: the minority spin has a gap of 0.57 eV, but the Fermi level lies 0.09 eV above it. r²SCAN puts the filled 5f levels of neptunium too high and the empty ones too low, which can close a gap, and then makes its magnetic order and spin polarisation unreliable.", "The ground state's bands, in r²SCAN+rVV10, touch or overlap only slightly, and that functional can close a real gap.", "Spin–orbit coupling takes the ground state's density of states at the Fermi level from 0.15 to 0.30 per eV per atom."]}}